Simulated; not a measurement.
{"fragment": "CHCHCCHC", "formula": "C5H3", "face": "Ir(100)", "about": "Part of a network of reactions for the thermal atomic layer deposition of Ir on itself. The slab was cut from the crystal at rev-vdW-DF2's lattice (a = 3.859 Å), and is 7.7 Å thick, with its lowest 60% of atoms held. In rev-vdW-DF2 its surface energy is 22% above that of the lowest face that was tried, (111). In rev-vdW-DF2's tests of this slab with Cl, CO and an adatom, a finer k-mesh than the energies' moved an energy of adsorption by up to 0.009 eV (0.5%), a wider cell (where the site was the same) by 0.02 eV (0.9%), and more held layers by 0.06 eV (3.3%), where the percentages are of those energies' mean size. This face is as it was cut. A real clean Ir(100) takes on a denser, nearly hexagonal top layer, which many adsorbates undo, and which wasn't calculated.", "method": "Plane-wave PAW DFT. rev-vdW-DF2 made the structures and vibrations, from starts that learned potentials proposed, and r²SCAN+rVV10, optB88-vdW and RPBE are single points on those structures. optB88-vdW is close kin to rev-vdW-DF2, so their agreement shows little, and RPBE has no dispersion, so it binds large fragments too weakly. A star marks what is adsorbed. Each fragment is alone in its cell on a clean face, where a film that grows is crowded and rough. Energies are electronic, with no zero-point energy unless they say so. The slab is Ir80, with its lowest 48 atoms held, in a cell of 1.19 nm² by 25 Å, with a dipole correction. Its k-mesh is 2×2 shifted for structures and 3×3 shifted for energies, which are extrapolated from a Gaussian smearing of 0.2 eV. Each energy had a search for lower electronic states. rev-vdW-DF2's also tested for a magnet, and the other methods have spin only where it found one. Free molecules and solids were relaxed in rev-vdW-DF2 too, in cells and meshes of their own, and each method has one cutoff for them and the slab. Atoms count as bonded within 1.22 times the sum of their covalent radii plus 0.1 Å, and hollows of different stacking aren't told apart. Wavenumbers are with the slab held still, so by the reduced mass the stretch of a bond to one of its atoms is too low, by up to about half where that atom is much the lighter.", "search": "The learned potential PET-MAD relaxed 112 starts, which were made by docking it at random sites. It then tried 96 changes to the lowest. Another learned potential relaxed 144 more starts. DFT relaxed 3 of the proposed structures.", "known_errors": ["Against 9 binding energies of H, O and small molecules on Ru, Rh and Ir, derived from measurements, the mean absolute error was 0.33 eV (29% of the mean size) in rev-vdW-DF2, 0.49 (43%) in r²SCAN+rVV10, 0.33 (29%) in optB88-vdW and 0.29 (25%) in RPBE. In rev-vdW-DF2, all of them were too strong. RPBE's error is mostly that of NH₃ and two alkanes, which it binds too weakly or not at all. In rev-vdW-DF2, 7 differences between them of over 0.2 eV (0.61 on average) were 25% off, and 100% had the right sign. So rev-vdW-DF2 missed our pass mark (0.2 eV and 25%, with differences under 50% off and 85% right in sign). Trends between faces are barely tested. No measured case had a halogen, a precursor or a large ligand, or was on Mo or a compound.", "A random 75 early fragments were searched again, about three times as hard and from another seed. In rev-vdW-DF2 that found a state over 0.1 eV lower (3% of a mean formation energy) in 6 of them, by at most 0.8 eV. The larger ones among them had had about 50 to 65 starts on PET-MAD, where later ones have 112."], "first_starts_that_became_something_else_on_PET-MAD": {"[CH][CH]1[C]2[CH][C]21*": 5, "CCHCCHC* + H*": 3, "CHCCCHC* + H*": 2, "CHCHC(C)CH*": 2, "others": 3}, "formation_energy_eV": {"reaction": "5 CH4(g) → CHCHCCHC* + 8.5 H2(g)", "rev-vdW-DF2": 4.09, "r²SCAN+rVV10": 4.44, "optB88-vdW": 4.24, "RPBE": 5.93, "range": "1.84 eV, 39% of their mean size (0.35 eV without RPBE)", "signs": "agree"}, "in_rev-vdW-DF2": {"bonded": "C to 2 Ir (×3); C to 1 Ir", "bonds_to_the_slab_Å": {"C1–Ir(s)": [1.93, 1.95], "C2–Ir(s)": [2.36], "C4–Ir(s)": [2.04, 2.14], "C7–Ir(s)": [2.04, 2.15]}, "own_bonds_Å": {"C1–C2": 1.44, "C2–H3": 1.1, "C2–C4": 1.44, "C4–C5": 1.45, "C5–H6": 1.1, "C5–C7": 1.43, "C7–H8": 1.09}, "bader_charge_e": -0.66, "bader_charges_e": {"C1": -0.31, "C2": -0.06, "H3": 0.08, "C4": -0.22, "C5": -0.05, "H6": 0.06, "C7": -0.24, "H8": 0.07}, "work_function_eV": {"clean": 5.81, "with_it": 5.12}, "d_band_centre_of_the_bonded_atoms_when_clean_eV": -2.02, "largest_move_of_a_slab_atom_Å": 0.16, "wavenumbers_cm-1": "140 234 299 376 411 462 465 536 543 601 639 772 799 875 1006 1120 1143 1163 1197 1314 1363 3005 3031 3038", "poses_and_their_eV_above_it_on_the_structures_mesh": [["C to 2 Ir (×3); C to 1 Ir", 0.0], ["C to 2 Ir (×3); C to 1 Ir (×2)", 0.06], ["C to 2 Ir (×3); C to 1 Ir (×2)", 0.34]], "structure_Å": "C1 0.00 0.00 1.33; C2 -0.47 1.19 2.00; H3 -1.16 1.12 2.85; C4 0.11 2.43 1.56; C5 -0.41 3.69 2.05; H6 -1.11 3.66 2.89; C7 0.14 4.93 1.63; H8 0.07 5.78 2.32; Ir(s) -1.38 -0.58 0.09; Ir(s) 1.42 -0.50 0.14; Ir(s) -1.44 2.21 0.11; Ir(s) 1.49 2.27 0.06; Ir(s) -1.36 4.98 0.09; Ir(s) 1.44 4.98 0.06"}, "run_times": ["a search for a fragment's poses with the learned potential PET-MAD (88 atoms): 810 s on 16 vCPUs (AMD EPYC).", "relaxations with a learned potential, and not DFT (88 atoms): 15 s on one shared H100.", "rev-vdW-DF2 relaxation of a slab, 4 runs (80 to 88 atoms): 58 to 218 s each on 16 vCPUs (AMD EPYC, Intel Xeon).", "rev-vdW-DF2 single point on a slab, with a search for lower electronic states, 3 runs (80 to 88 atoms): 29 to 1,611 s each on 16 vCPUs (AMD EPYC, Intel Xeon).", "r²SCAN+rVV10 single point on a slab, with a search for lower electronic states, 2 runs (80 to 88 atoms): 193 to 309 s each on 16 vCPUs (AMD EPYC).", "optB88-vdW single point on a slab, with a search for lower electronic states, 2 runs (80 to 88 atoms): 49 to 105 s each on 16 vCPUs (AMD EPYC, Intel Xeon).", "RPBE single point on a slab, with a search for lower electronic states, 2 runs (80 to 88 atoms): 56 to 78 s each on 16 vCPUs (AMD EPYC).", "rev-vdW-DF2 force constants of an adsorbate by finite differences in the DFT code, 2 runs (88 atoms): 1,874 to 3,447 s each on 16 vCPUs (Intel Xeon)."]}